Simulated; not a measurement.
{"formula": "Rh3Bi14", "space_group": "Fddd", "property": "Bader charges", "method": {"name": "r²SCAN+rVV10, with Bader's analysis of the density", "program": "our DFT code", "known_error": "In our tests on over 100 crystals, our DFT code's and VASP's mean charges of an element differed by 0.01 e in the median, and by about 0.3 e at most, in perchlorates, where our DFT code's match a calculation with all the electrons."}, "notes": ["Sites are numbered by element in the order of the structure's list, and are given only where an element's atoms differ by 0.05 e or more.", "A Bader charge is not an oxidation state: in a salt it's usually smaller, and in an alloy it also counts how the atoms share the space.", "Our own script averages the atoms' charges, and gives any maximum of the density on a bond between two like atoms of a non-metal or metalloid to those atoms.", "Electrons between the atoms, as in an electride, count as an atom's unless the density has a maximum there.", "The values leave out spin–orbit coupling."], "structure": {"origin_choice": 2, "cell": {"a": 6.863, "b": 17.493, "c": 31.821}, "sites": [["Rh", "8a", 0.125, 0.125, 0.125], ["Rh", "16c", 0, 0, 0], ["Bi", "16f", 0.125, 0.4038, 0.125], ["Bi", "32h", 0.0061, 0.256, 0.4279], ["Bi", "32h", 0.0717, 0.3163, 0.9277], ["Bi", "32h", 0.0903, 0.3435, 0.5162]], "relaxed_in": "r²SCAN+rVV10", "starting_structure": "a calculated one from the Materials Project"}, "values": {"mean_charges_e": {"Rh": -0.62, "Bi": 0.13}, "charges_of_unlike_sites_e": {"Bi1": -0.11, "Bi2": 0.19, "Bi3": 0.18, "Bi4": 0.15}, "mean_basin_volumes_Å3": {"Rh": 19.9, "Bi": 29.8}}, "ground_state": {"method": "r²SCAN+rVV10", "program": "our DFT code", "energy_above_hull_meV_per_atom": 29, "magnetic_order": "none"}, "run_times": {"this_property": ["Our DFT code, r²SCAN+rVV10 single point with Bader charges (34 atoms, 160 k-points): 1.7 min on 16 vCPUs (AMD EPYC)."]}}